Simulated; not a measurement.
{"formula": "C2H12FeN10O6", "space_group": "P-1", "property": "orbital make-up of the electronic states", "method": {"name": "r²SCAN+rVV10, with Löwdin's projections of the states", "program": "our DFT code", "known_error": "In our tests on 61 crystals, our DFT code and VASP agreed within 0.05 eV on a centre and 1 point on a share nine times in ten, but another choice of orbitals often changes a share by 10 to 60% of itself, and typically moves a centre by 0.1 eV, or by 0.3 for an early metal's d and 0.7 for a metal's p."}, "notes": ["Our DFT code projects the states on free atoms' orbitals, made orthogonal by Löwdin's method, and our own script averages over energy, so counts and shares are approximate.", "A shell's centre is the mean energy of the middle 80% of its filled states, over all its element's atoms, and its marks are the means around their 10% and 90% points. Its count includes its share of the bonds, so a formally empty shell has one too.", "What a shell has below the lowest energy that is counted, as in the 2s bands of N, O and F, is left out, so its count can be short.", "Energies are from the Fermi level, and states are counted down to −12 eV. A shell may have gaps between its marks, so its centre is a mean and needn't be a level. Weight in a distant band can pull a mark far out, and the centre too.", "Densities of states are of both spins, and are converged to about 5%, except beside narrow peaks and in dips. Those at the Fermi level are averaged over about 0.1 eV, so beside a steep edge they take in its tail.", "The rest of the states lies in shells that aren't named, such as most elements' outer s, or in no orbital, as between the atoms. Most metals' empty p shells aren't projected on, so their neighbours' counts and shares take in part of that weight.", "The remaining notes are on the crystal's structure and ground state.", "Without a U, r²SCAN+rVV10 can turn an insulating salt or complex with moments into a metal.", "r²SCAN+rVV10 can give a metal moments that are too large, or that the real one lacks, and can choose the wrong order."], "caution": "The crystal's structure or ground state is in some doubt; see the notes after the results.", "structure": {"cell": {"a": 6.11, "b": 6.64, "c": 7.567, "alpha": 77.64, "beta": 74.96, "gamma": 70.91}, "sites": [["Fe", "1a", 0, 0, 0], ["C", "2i", 0.2005, 0.1251, 0.5663], ["O", "2i", 0.1347, 0.2165, 0.0542], ["O", "2i", 0.3385, 0.8004, 0.9285], ["O", "2i", 0.3608, 0.4538, 0.7996], ["N", "2i", 0.0246, 0.1499, 0.719], ["N", "2i", 0.1141, 0.6814, 0.5228], ["N", "2i", 0.1147, 0.2295, 0.4148], ["N", "2i", 0.1688, 0.728, 0.3431], ["N", "2i", 0.4266, 0.0092, 0.579], ["H", "2i", 0.1574, 0.22, 0.1781], ["H", "2i", 0.2239, 0.305, 0.9584], ["H", "2i", 0.2903, 0.5208, 0.69], ["H", "2i", 0.341, 0.6629, 0.8933], ["H", "2i", 0.4173, 0.8715, 0.812], ["H", "2i", 0.4702, 0.6226, 0.2422]], "relaxed_in": "r²SCAN+rVV10", "starting_structure": "a measured one from the Crystallography Open Database"}, "values": {"filled_shells": {"Fe 3d": {"electrons_per_atom": 5.9, "centre_eV": -4.57, "lower_mark_eV": -7.4, "upper_mark_eV": -1.3}, "C 2p": {"electrons_per_atom": 1.6, "centre_eV": -6.23, "lower_mark_eV": -10.0, "upper_mark_eV": -2.7}, "O 2p": {"electrons_per_atom": 5.0, "centre_eV": -6.03, "lower_mark_eV": -9.6, "upper_mark_eV": -3.3}, "N 2p": {"electrons_per_atom": 3.0, "centre_eV": -5.43, "lower_mark_eV": -9.6, "upper_mark_eV": -2.6}, "H 1s": {"electrons_per_atom": 0.4, "centre_eV": -8.98, "lower_mark_eV": -9.9, "upper_mark_eV": -5.9}}, "states_at_the_fermi_level_per_eV_per_atom": 0.053, "mean_states_per_eV_per_atom_in_ranges_from_the_fermi_level": {"−1.5 to 0 eV": 0.021, "−0.3 to 0 eV": 0.064, "0 to 0.3 eV": 0.074, "0 to 1.5 eV": 0.086}, "shares_at_the_fermi_level_percent": {"Fe 3d": 54, "N 2p": 41, "C 2p": 2, "O 2p": 1, "the rest": 1}, "states_at_the_fermi_level_per_eV_per_atom_of_its_element": {"Fe 3d": 0.9, "C 2p": 0.014, "O 2p": 0.002, "N 2p": 0.068, "H 1s": 0.001}}, "ground_state": {"method": "r²SCAN+rVV10", "program": "our DFT code", "energy_above_hull_meV_per_atom": 223, "magnetic_order": "ferromagnetic", "kind_of_order_is_decided_in_this_method": false}, "notes_on_the_results": {"notes": ["Within 1.5 eV of the Fermi level the density of states, per eV and atom and averaged over about 0.1 eV, is highest (0.22) at +0.70 eV. It stays above half of that from +0.53 to +0.83 eV. Unaveraged, it is under 0.002, as in a gap or a very light band, from about −1.73 to −0.48 eV.", "The remaining notes are on the crystal's structure and ground state.", "Its volume ends 9% smaller than in the measured structure from which it began. The calculation leaves out thermal and zero-point expansion.", "The magnetic order is undecided, since the lowest states are too close to rank with confidence."]}, "run_times": {"this_property": ["Our DFT code, r²SCAN+rVV10 single point with density of states (31 atoms, 210 k-points, 1,188-point k-mesh for the density of states, spin-polarised): 3.9 min on 16 vCPUs (AMD EPYC)."]}}